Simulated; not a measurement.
{"material": "amorphous Sc₀.₉B₀.₁O₁.₅ on 4H-SiC", "family": "amorphous insulators on GaN and silicon carbide", "design": {"channel": "4H-SiC", "host": "Sc", "guest": "B", "share": 0.1, "nitrogen": 0}, "what": "one cell of amorphous Sc₀.₉B₀.₁O₁.₅", "formula": "Sc38B4O63", "method": "Quenched from the melt with the learned potential PET-MAD, which also gave the vibrations, and relaxed with its cell in r²SCAN (our DFT code). The gap with vibrations is from one snapshot, so its difference from the gap at rest is noisy. A gap is at Γ. It passes over one filled level for every 20 anions, and up to as many empty ones that are spread over fewer than ten atoms. The number of empty levels that are passed over is 0 in r²SCAN, 0 in HSE06, and in dielectric-dependent PBE0 0 at rest and 2 in the snapshot. So those four gaps may not all end on the same level. With no empty level passed over in each, and the same filled ones, the gaps would be 4.42, 5.69, 6.36 and 5.80 eV. Our DFT code is version 0.2.0, and VASP is version 6.6.1, in our patched build r10. PET-MAD gives forces in two ways, as the gradient of its energy and by a quicker direct prediction, which needn't agree with it. This cell was quenched with the gradient, and the glasses in the method's own check against measurements with the direct forces. The optical permittivity is from r²SCAN in VASP.", "check_against_measurements": {"summary": "Barriers for holes were compared with 18 photoemission values from three groups, mostly of simple oxides on GaN. A change of insulator within one group's values was 0.63 eV off, against 1.03 eV for predicting no change, but among the metal oxides alone it was hardly better than predicting no change. Barriers for electrons failed the same check (1.6 eV off, no better than no change), and oxynitrides, the interface's own dipole and the other properties are unchecked.", "properties": {"barrier for holes": {"bar": "missed, with an error in a change of 0.63 eV, where 0.5 was allowed and predicting no change gives 1.03", "least_change_taken_as_resolved": "0.65 eV"}}, "failed": {"barrier for electrons": "an error in a change of 1.63 eV, against a bar of 0.50 and 1.60 for predicting no change"}}, "known_limit": "Against 12 measured cases on GaN and SiC, ten of this method's conduction edges were within about 0.8 eV, as often high as low. MgO's was about 3 eV too low, and that of an oxide of Al and Ti 1.5 eV too high. So a change in the barrier for electrons between insulators was no better than predicting none.", "caveats": ["By our own rule, a cell is partly crystallised if its cations' strongest Bragg peak is over half a perfect crystal's. Glassy ones have 0.15 to 0.4 of it, and some lie between.", "The hybrid's gaps of these glasses can miss those of real films by about 2 eV either way. Silica's is 9.9 eV against a measured 8.9 (Afanas'ev and Stesmans, 2000), and MgO's barriers on GaN are 2.3 eV for holes and 0.1 for electrons, against a measured 1.2 and 2.8 (Supardan and colleagues, 2019)."], "quench_ps": 13.8, "partly_crystallised": false, "density_g_cm3": 3.65, "optical_permittivity_zz": 4.151, "gap_ev": {"r2scan": 4.421, "hse06": 5.685, "dielectric_dependent_pbe0": 6.361, "dielectric_dependent_pbe0_with_vibrations": 6.193}, "cations": {"B": {"anions_around": 3.5, "median_bond_angstrom": 1.462}, "Sc": {"anions_around": 6.053, "median_bond_angstrom": 2.111}}, "largest_force_left_ev_angstrom": 0.031, "structure_from_learned_potential": {"lattice_angstrom": [[10.901, 0.0, 0.0], [0.0, 10.901, 0.0], [0.0, 0.0, 10.901]], "sites_fractional": [["O", 0.7335, 0.6433, 0.5223], ["Sc", 0.5908, 0.9961, 0.5526], ["O", 0.05, 0.14, 0.8883], ["O", 0.5204, 0.9877, 0.7416], ["O", 0.4649, 0.9983, 0.9848], ["O", 0.1058, 0.1128, 0.1425], ["Sc", 0.8065, 0.2536, 0.6233], ["Sc", 0.3276, 0.4605, 0.5071], ["Sc", 0.4719, 0.7829, 0.9975], ["Sc", 0.6785, 0.3046, 0.2052], ["Sc", 0.2534, 0.7229, 0.4075], ["Sc", 0.0151, 0.6739, 0.5192], ["Sc", 0.663, 0.0089, 0.9178], ["O", 0.186, 0.9354, 0.8904], ["O", 0.957, 0.8131, 0.6306], ["O", 0.3226, 0.1572, 0.9746], ["Sc", 0.6293, 0.3537, 0.8751], ["O", 0.8256, 0.6542, 0.0834], ["O", 0.2011, 0.6829, 0.8265], ["Sc", 0.4105, 0.9644, 0.3175], ["O", 0.6562, 0.8411, 0.0211], ["O", 0.4529, 0.0967, 0.4644], ["Sc", 0.3415, 0.335, 0.7608], ["B", 0.3989, 0.0878, 0.0484], ["O", 0.5818, 0.9102, 0.3791], ["O", 0.0888, 0.3275, 0.3009], ["O", 0.7865, 0.6559, 0.7863], ["O", 0.635, 0.6115, 0.3104], ["O", 0.2822, 0.153, 0.7141], ["Sc", 0.1252, 0.5192, 0.7713], ["Sc", 0.909, 0.4838, 0.0619], ["Sc", 0.0337, 0.4055, 0.4678], ["O", 0.1743, 0.3496, 0.8386], ["Sc", 0.9503, 0.2172, 0.2303], ["O", 0.1744, 0.5378, 0.4244], ["O", 0.9775, 0.2992, 0.0579], ["O", 0.2959, 0.7385, 0.0569], ["O", 0.7914, 0.4085, 0.9394], ["Sc", 0.1155, 0.8329, 0.7475], ["O", 0.3426, 0.3153, 0.3792], ["Sc", 0.4389, 0.4635, 0.0512], ["O", 0.7055, 0.392, 0.707], ["Sc", 0.1147, 0.71, 0.9969], ["Sc", 0.2605, 0.2212, 0.2455], ["O", 0.06, 0.7998, 0.3801], ["Sc", 0.1119, 0.9598, 0.2678], ["O", 0.9852, 0.8146, 0.8926], ["B", 0.2626, 0.9139, 0.5762], ["O", 0.931, 0.3088, 0.7616], ["O", 0.9982, 0.5253, 0.6356], ["B", 0.5612, 0.8589, 0.7443], ["O", 0.0039, 0.5486, 0.9059], ["O", 0.8623, 0.3516, 0.4802], ["Sc", 0.9479, 0.7207, 0.2381], ["O", 0.4627, 0.7997, 0.1935], ["O", 0.1824, 0.7187, 0.5898], ["O", 0.1566, 0.9827, 0.5746], ["O", 0.4111, 0.6326, 0.5048], ["O", 0.9453, 0.119, 0.6252], ["O", 0.5365, 0.616, 0.0453], ["Sc", 0.151, 0.2534, 0.9965], ["O", 0.1562, 0.305, 0.5667], ["O", 0.8453, 0.0286, 0.9681], ["O", 0.6908, 0.1839, 0.8663], ["O", 0.0631, 0.591, 0.1415], ["O", 0.3346, 0.881, 0.4788], ["Sc", 0.9639, 0.9752, 0.523], ["Sc", 0.1819, 0.4937, 0.2369], ["Sc", 0.8739, 0.2165, 0.9183], ["Sc", 0.6598, 0.7124, 0.1639], ["O", 0.78, 0.9355, 0.5112], ["O", 0.7671, 0.1457, 0.2259], ["Sc", 0.5384, 0.2611, 0.4748], ["Sc", 0.852, 0.4875, 0.7716], ["O", 0.044, 0.8491, 0.1265], ["Sc", 0.7703, 0.7746, 0.6428], ["O", 0.2657, 0.3755, 0.1162], ["Sc", 0.7649, 0.9797, 0.3251], ["O", 0.3136, 0.6315, 0.2483], ["O", 0.4816, 0.7755, 0.8114], ["O", 0.2672, 0.8472, 0.2553], ["Sc", 0.8066, 0.7648, 0.9265], ["Sc", 0.577, 0.7146, 0.4472], ["O", 0.8288, 0.4027, 0.2191], ["Sc", 0.341, 0.017, 0.8251], ["O", 0.2352, 0.0801, 0.3573], ["O", 0.5669, 0.3418, 0.0688], ["O", 0.9361, 0.5796, 0.3749], ["O", 0.4032, 0.1016, 0.1735], ["O", 0.4519, 0.416, 0.875], ["O", 0.6683, 0.1609, 0.5519], ["Sc", 0.2846, 0.1713, 0.5182], ["O", 0.3033, 0.8813, 0.6919], ["O", 0.9558, 0.0421, 0.3451], ["O", 0.2966, 0.5062, 0.6862], ["Sc", 0.7658, 0.4996, 0.3921], ["Sc", 0.0268, 0.9788, 0.9854], ["B", 0.3351, 0.7504, 0.1839], ["O", 0.5763, 0.8123, 0.6178], ["O", 0.6962, 0.8746, 0.7913], ["O", 0.796, 0.8211, 0.2552], ["Sc", 0.3495, 0.6897, 0.6891], ["O", 0.6226, 0.3692, 0.3631], ["O", 0.4227, 0.3219, 0.5975], ["Sc", 0.0816, 0.2058, 0.7169]]}, "structure_after_r2scan": {"lattice_angstrom": [[10.435, -0.331, 0.358], [-0.331, 10.671, -0.394], [0.358, -0.394, 11.312]], "sites_fractional": [["O", 0.7254, 0.6037, 0.543], ["Sc", 0.5408, 0.9867, 0.5468], ["O", 0.0621, 0.1345, 0.8805], ["O", 0.505, 0.0076, 0.7257], ["O", 0.502, 0.012, 0.9816], ["O", 0.0872, 0.1053, 0.152], ["Sc", 0.7887, 0.1746, 0.6795], ["Sc", 0.3333, 0.4702, 0.4913], ["Sc", 0.4942, 0.7784, 0.9874], ["Sc", 0.6333, 0.264, 0.2138], ["Sc", 0.2701, 0.7324, 0.4084], ["Sc", 0.0167, 0.6638, 0.5089], ["Sc", 0.7071, 0.9966, 0.9455], ["O", 0.1824, 0.9175, 0.921], ["O", 0.9527, 0.7947, 0.6403], ["O", 0.3284, 0.14, 0.032], ["Sc", 0.6313, 0.3298, 0.8888], ["O", 0.8215, 0.6411, 0.1059], ["O", 0.1842, 0.6939, 0.8113], ["Sc", 0.4286, 0.9765, 0.3031], ["O", 0.6879, 0.8293, 0.015], ["O", 0.4741, 0.1192, 0.4472], ["Sc", 0.3549, 0.3645, 0.7441], ["B", 0.4386, 0.0916, 0.065], ["O", 0.5741, 0.8924, 0.3835], ["O", 0.0664, 0.3235, 0.293], ["O", 0.7637, 0.6261, 0.7763], ["O", 0.6497, 0.6173, 0.3116], ["O", 0.2965, 0.1828, 0.7874], ["Sc", 0.0966, 0.5214, 0.7668], ["Sc", 0.9119, 0.4796, 0.0641], ["Sc", 0.0242, 0.3828, 0.4694], ["O", 0.1734, 0.3786, 0.8316], ["Sc", 0.9264, 0.2173, 0.1957], ["O", 0.1684, 0.5402, 0.4226], ["O", 0.0115, 0.3181, 0.0451], ["O", 0.3101, 0.73, 0.0578], ["O", 0.7966, 0.3986, 0.9399], ["Sc", 0.0889, 0.8367, 0.7658], ["O", 0.3138, 0.3335, 0.353], ["Sc", 0.4449, 0.4656, 0.0582], ["O", 0.6614, 0.3312, 0.6936], ["Sc", 0.1325, 0.7244, 0.9999], ["Sc", 0.24, 0.2258, 0.2163], ["O", 0.0597, 0.8088, 0.3902], ["Sc", 0.1088, 0.9611, 0.2723], ["O", 0.9378, 0.8483, 0.8948], ["B", 0.2583, 0.9581, 0.5826], ["O", 0.9339, 0.2963, 0.7385], ["O", 0.9887, 0.519, 0.6194], ["B", 0.5438, 0.8822, 0.7467], ["O", 0.9902, 0.589, 0.9184], ["O", 0.825, 0.363, 0.4931], ["Sc", 0.9426, 0.7193, 0.2395], ["O", 0.4781, 0.8144, 0.1751], ["O", 0.1845, 0.7307, 0.5783], ["O", 0.1773, 0.0483, 0.5615], ["O", 0.416, 0.6477, 0.4853], ["O", 0.9389, 0.0633, 0.6631], ["O", 0.5568, 0.6177, 0.035], ["Sc", 0.1921, 0.264, 0.9584], ["O", 0.152, 0.3006, 0.561], ["O", 0.8541, 0.0925, 0.0304], ["O", 0.721, 0.1618, 0.8527], ["O", 0.0703, 0.5955, 0.1391], ["O", 0.3436, 0.9094, 0.4955], ["Sc", 0.9626, 0.9427, 0.5233], ["Sc", 0.1686, 0.4963, 0.2378], ["Sc", 0.8993, 0.237, 0.9149], ["Sc", 0.6595, 0.7296, 0.175], ["O", 0.7781, 0.8672, 0.508], ["O", 0.7511, 0.1367, 0.2597], ["Sc", 0.601, 0.2702, 0.5117], ["Sc", 0.7929, 0.4777, 0.6549], ["O", 0.0466, 0.8476, 0.1283], ["Sc", 0.7576, 0.7678, 0.6651], ["O", 0.2648, 0.3808, 0.1088], ["Sc", 0.7661, 0.9898, 0.3583], ["O", 0.3273, 0.6314, 0.2407], ["O", 0.4426, 0.8161, 0.8205], ["O", 0.2768, 0.8455, 0.2599], ["Sc", 0.8216, 0.6964, 0.9326], ["Sc", 0.6075, 0.7198, 0.4564], ["O", 0.8089, 0.3752, 0.2033], ["Sc", 0.3442, 0.0162, 0.8484], ["O", 0.2577, 0.0824, 0.3214], ["O", 0.5639, 0.3312, 0.068], ["O", 0.9357, 0.577, 0.3592], ["O", 0.4788, 0.1123, 0.1787], ["O", 0.4537, 0.4092, 0.8848], ["O", 0.6969, 0.1092, 0.5325], ["Sc", 0.2975, 0.1955, 0.4702], ["O", 0.2601, 0.9232, 0.6972], ["O", 0.9587, 0.0369, 0.3758], ["O", 0.2974, 0.5249, 0.6716], ["Sc", 0.7609, 0.4834, 0.3658], ["Sc", 0.023, 0.9902, 0.0069], ["B", 0.3456, 0.7499, 0.181], ["O", 0.5485, 0.8043, 0.6297], ["O", 0.6729, 0.8897, 0.7897], ["O", 0.8012, 0.84, 0.2529], ["Sc", 0.3413, 0.7142, 0.6728], ["O", 0.6004, 0.3594, 0.3666], ["O", 0.4207, 0.3286, 0.571], ["Sc", 0.0916, 0.1863, 0.7039]]}, "run_times": ["r²SCAN and HSE06 on the channel's crystal in our DFT code (8 atoms): 8 s on 16 vCPUs (Intel Xeon).", "melt and quench of the insulator on the channel with PET-MAD, 10 runs (280 atoms): 697 to 3,211 s each on 16 vCPUs (AMD EPYC, Intel Xeon).", "r²SCAN relaxation of the stack in our DFT code, 10 runs (376 atoms): 186 to 417 s each on 16 vCPUs (Intel Xeon).", "melt, quench and vibrations of the glass with PET-MAD, on its energy's gradient, 6 runs (105 atoms): 2,030 to 2,257 s each on 4 vCPUs (Intel Xeon).", "r²SCAN relaxation of the glass in our DFT code, 6 runs (105 atoms): 123 to 347 s each on 16 vCPUs (AMD EPYC).", "levels of the glass in our DFT code, once with HSE06 and twice with dielectric-dependent PBE0, 6 runs (105 atoms): 211 to 444 s each on 16 vCPUs (AMD EPYC, Intel Xeon)."]}